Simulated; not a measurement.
{"formula": "Tl2Cd2(SO4)3", "space_group": "P2_13", "property": "elastic stiffness", "method": {"name": "r²SCAN, from the stresses under small strains with the atoms relaxed, at 0 K", "program": "dft", "known_error": "In our tests of r²SCAN on semiconductors and insulators without moments, the bulk modulus was typically 6% from the measured one (167 crystals), and the shear modulus 4%, mostly too high (57)."}, "notes": ["The values leave out spin–orbit coupling.", "The remaining notes are on the crystal's structure and ground state.", "The gap in r²SCAN is typically 20 to 30% too narrow, by our tests.", "With spin–orbit coupling a gap in r²SCAN is usually too narrow, so it needn't be nearer the real one than the gap without."], "caution": "Some of these results are doubtful; see the notes after them.", "structure": {"cell": {"a": 10.408}, "sites": [["Tl", "4a", 0.0538, 0.0538, 0.0538], ["Tl", "4a", 0.8187, 0.8187, 0.8187], ["Cd", "4a", 0.3313, 0.3313, 0.3313], ["Cd", "4a", 0.5865, 0.5865, 0.5865], ["S", "12b", 0.0133, 0.2255, 0.3758], ["O", "12b", 0.0048, 0.5922, 0.1726], ["O", "12b", 0.0092, 0.0677, 0.7474], ["O", "12b", 0.0274, 0.8168, 0.2245], ["O", "12b", 0.0881, 0.851, 0.7463]], "relaxed_in": "r²SCAN", "starting_structure": "a measured one from the Crystallography Open Database"}, "values": {"bulk_modulus_GPa": null, "shear_modulus_GPa": null, "young_modulus_GPa": null, "poisson_ratio": null, "elastically_stable": null, "elastic_constants_GPa": null, "density_g_per_cm3": 5.43}, "ground_state": {"method": "r²SCAN", "program": "dft", "energy_above_hull_meV_per_atom": 0, "magnetic_order": "none"}, "notes_on_the_results": {"notes": ["A strain of about 1% moves atoms by up to 0.66 Å, too far for the stresses to be taken as linear in it, so there are no reliable elastic constants. The crystal is very soft along that motion, or unstable. Atoms of the site O2, counting that element's sites in the structure's order, move furthest, one of them roughly along [012], under the strain ε₂ = −1%, ε₅ = +1.5%.", "A linear fit to the stresses all the same gives, in GPa, C₁₁ = 59.6, C₁₂ = 39.3, C₄₄ = 18.5 (atoms relaxed under strains of about 1%). Hill's mean of those gives a bulk modulus of 46.1 GPa and a shear modulus of 14.5 GPa. These numbers may be far off, and don't count as results.", "The remaining notes are on the crystal's structure and ground state.", "The ground state's band edges weren't searched for again with spin–orbit coupling, so its gap with that may be too wide."]}, "run_times": {"this_property": ["r²SCAN relaxation in a fixed cell for the elastic constants, 2 runs (76 atoms, 3×3×3 k-mesh): 6.9 min (10 steps) and 12 min (15 steps) on 16 vCPUs (Intel Xeon)."]}}